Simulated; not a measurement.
{"material": "amorphous Al₇₁Si₁₆Ba₈Sr₅ oxide", "nominal_atomic_percent": {"Al": 28.23, "Ba": 3.18, "O": 60.24, "Si": 6.36, "Sr": 1.99}, "how_its_cells_were_made": "The learned potential PET-MAD-S 1.6 cooled 6 melts of about 99 atoms (starting temperature 3300 to 3700 K) at 73 to 81 K/ps, with its pressure corrected to DFT's, to 45% of their starting temperature, and then to 300 K in a few ps. VASP, in r²SCAN+rVV10 without spin, then relaxed each glass's atoms and volume at 0 K. Springs kept the hot anions from pairing. So fast a quench leaves more disorder than a real glass has, and the composition may really crystallise or unmix.", "cells": 6, "density": {"method": "The volume that VASP's r²SCAN+rVV10 gave after the learned potential's quench.", "known_error": "It was 4% from the measured density (root mean square) in 45 oxide glasses and dense films.", "g_per_cm3": 3.28}, "thermal_conductivity": {"method": "Calculated by the harmonic theory of Allen and Feldman, in r²SCAN+rVV10 without spin, by our plane-wave PAW DFT code. That relaxed each cell's atoms again at its volume, to 0.003 eV/Å, and found its force constants by perturbation theory, at 500 eV and Γ. They were interpolated to 4×4×4 wavevectors, with the long-ranged forces of the Born charges. A mode's diffusivity sums its couplings to the others by the heat flux, and we gave that sum's delta function a Gaussian's standard deviation of 1.4 to 1.5 meV, which is four spacings of the lower half of the modes. The modes have Bose–Einstein statistics, and the structure is frozen at every temperature. Anharmonicity, the long free paths of sound waves, any electrons' heat and a film's interfaces are left out.", "known_error": "It usually reads low, and it failed its check on films. For about 55 bulk oxide glasses at room temperature, it gave a median 0.8 of the measured value, and 0.65 to 1.1 for eight in ten. About a quarter of those were measured as diffusivities, which we multiplied by our own heat capacities. For 19 oxide and nitride films the median was 0.8 too, but that range was 0.5 to 1.6, and it predicted the changes between one laboratory's films no better than assuming none. In–Zn and In–Ga–Zn oxides read 0.45 to 0.75, and no oxide of Hf or Zr could be checked. Other temperatures are nearly unchecked, and the cold values can be much lower still, as Si₃N₄'s was at 100 K.", "numerical_tests": "In tests on three to fourteen oxide cells each, other k-points, a higher cutoff or HSE06 moved the value at 300 K by under 2%. Twice the atoms moved Al₂O₃'s by 2%, and SiO₂'s by −1 ± 8%. VASP's force constants, with our own sum, agreed within 3% in two cells.", "cautions": ["Some of these results are doubtful; see the notes after them."], "at_300_k_w_per_m_k": 1.02, "its_standard_error_over_the_cells": 0.02, "by_cell_at_300_k_w_per_m_k": {"1": 1.03, "2": 1.06, "3": 1.02, "4": 0.985, "5": 1.09, "6": 0.932}, "thermal_diffusivity_at_300_k_mm2_per_s": 0.478, "by_temperature_w_per_m_k": {"100 K": 0.44, "150 K": 0.658, "200 K": 0.817, "250 K": 0.934, "300 K": 1.02, "400 K": 1.13, "500 K": 1.19, "600 K": 1.23}, "notes_on_the_results": {"cautions": ["In cell 2, some interpolated modes away from Γ are imaginary, and are left out."]}}, "minimum_thermal_conductivity": {"method": "Cahill and Pohl's formula, for comparison, with the speeds of sound from Voigt's averages of VASP's r²SCAN+rVV10 elastic constants. For those a learned potential proposed how the ions follow a strain.", "known_error": "For about 75 oxides and nitrides, the value at 300 K was a median 1.0 times the measured one, and 0.7 to 1.6 for eight in ten. Such cells' Young's moduli average about a fifth under the measured ones, so the speeds are probably a tenth low.", "longitudinal_and_transverse_speeds_km_per_s": [6.33, 3.53], "at_300_k_w_per_m_k": 1.1, "at_high_temperature_w_per_m_k": 1.4}, "thermodynamics": {"method": "Our harmonic sums over the same r²SCAN+rVV10 modes of our DFT code, at constant volume.", "known_error": "They weren't checked against measurements. They leave out anharmonicity, expansion, the glass transition and the configurational entropy.", "heat_capacity_j_per_g_k": {"100 K": 0.226, "150 K": 0.362, "200 K": 0.477, "250 K": 0.572, "300 K": 0.649, "400 K": 0.756, "500 K": 0.824, "600 K": 0.867}, "vibrational_entropy_at_300_k_j_per_k_and_mole_of_atoms": 15.4, "zero_point_energy_mev_per_atom": 88.9}, "vibrations": {"method": "Our sums over the same harmonic r²SCAN+rVV10 modes and Allen–Feldman diffusivities of our DFT code, with the cells pooled. A participation ratio is 1 where all atoms share a mode's energy equally.", "known_error": "They weren't checked against measurements. In four cells of various glasses, VASP's wavenumbers agreed within about 5 cm⁻¹ (root mean square). So small a cell describes the lowest band poorly, and overstates a localised mode's participation ratio.", "columns": ["per cent of the modes", "their mean diffusivity in mm²/s", "per cent of the conductivity at 300 K", "their mean participation ratio at Γ", "per cent of the infrared intensity at Γ, by the Born charges of every cell"], "by_wavenumber_per_cm": {"0 to 100": [6.0, 0.65, 12.3, 0.12, 0.9], "100 to 200": [12.6, 0.607, 23.4, 0.43, 2.3], "200 to 300": [14.1, 0.582, 23.3, 0.49, 3.8], "300 to 400": [13.6, 0.501, 17.4, 0.48, 7.3], "400 to 500": [10.9, 0.396, 9.6, 0.44, 9.8], "500 to 600": [9.2, 0.327, 5.6, 0.38, 10.2], "600 to 700": [9.8, 0.296, 4.4, 0.34, 15.2], "700 to 800": [7.7, 0.225, 2.1, 0.25, 15.6], "800 to 900": [6.2, 0.161, 0.9, 0.13, 14.4], "900 to 1000": [5.6, 0.179, 0.7, 0.13, 10.8], "1000 to 1100": [3.6, 0.162, 0.3, 0.08, 8.1], "1100 to 1200": [0.7, 0.066, 0.0, 0.03, 1.6]}}, "dielectric_response": {"method": "Perturbation theory in r²SCAN+rVV10 by our DFT code, on a shifted 2×2×2 mesh, with the ions' part from the harmonic modes at Γ. One soft mode can dominate that part in a cell, so these are medians over every cell.", "known_error": "These weren't themselves checked against measurements. In 356 oxide cells both constants were a median 2% above those of a method in VASP, whose static constant erred by about 25% against measured oxides. That one was 1.6 to 1.8 times too high for five of nine films with much La or Zr, and only 0.4 to 0.6 of the four highest measured constants, those of Nb₂O₅, SrTa₂O₆, LaLuO₃ and a bismuth borate.", "electronic_dielectric_constant": 2.7, "static_dielectric_constant": 8.51, "mean_born_charges_e": {"Al": 2.66, "Ba": 2.64, "O": -1.8, "Si": 3.08, "Sr": 2.47}}, "run_times": ["r²SCAN+rVV10 relaxation, perturbation theory with a field and Allen–Feldman sums in our DFT code, 6 runs (98 to 101 atoms): 332 to 460 s each on 16 vCPUs (AMD EPYC)."]}